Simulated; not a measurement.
{"material": "amorphous Zr₀.₉P₀.₁O₂.₀₅ on Si", "family": "amorphous insulators on silicon, germanium and other cubic channels", "design": {"channel": "Si", "host": "Zr", "guest": "P", "share": 0.1, "nitrogen": 0}, "what": "one periodic stack of amorphous Zr₀.₉P₀.₁O₂.₀₅ and Si(001), with two interfaces", "formula": "Zr33O92P4Si88", "method": "A stack is periodic, with two abrupt interfaces on Si(001), and has no native oxide, interlayer, hydrogen or fixed charge. The insulator has just enough extra anions to take the electrons of the faces' cut bonds. The insulator was melted and quenched between the faces by the learned potential PET-MAD, with every mass set to 25 u, under restraints that keep the channel whole, its back bonds free of anions, the anions apart and the film unpolarised. Then r²SCAN relaxed it for up to about eight steps at one k-point, with the channel's inner planes held, and lined up the two sides by the potentials at their atoms. The insulator's edges are medians over 6 cells of the glass alone, which PET-MAD quenched and r²SCAN relaxed. They are from PBE0 with 1/ε∞ of exact exchange, in one snapshot of PET-MAD's zero-point and 300 K vibrations. The channel's edges are HSE06's at r²SCAN's lattice, with the valence edge raised as spin–orbit coupling raises r²SCAN's. The code is our DFT code, but for the channel's lattice and spin–orbit shift and the glass's ε∞, which are VASP's.", "check_against_measurements": {"summary": "This method failed its check, against internal photoemission from one group on 12 channels and photoemission from seven groups on silicon. Between channels, a change in the insulator's conduction edge over the channel's valence edge was 0.68 eV off (root mean square), where 0.5 was allowed and predicting no change gives 0.70. A change of insulator was 0.69 eV off for electrons, against 0.64, and 0.87 for holes, against 0.92. Without silica, both were about twice as far off as predicting no change. Against internal photoemission, the conduction edges of insulators other than silica lay 0.5 eV too low on silicon, on average, and 0.5 eV too high on germanium. Barriers for holes were 0.7 eV too high on average, and Al₂O₃'s and HfO₂'s on silicon 0.9 to 2.3 eV too high. Nine of the alloy channels weren't compared, SiGe among them. The channel's gap, which the barrier for electrons subtracts, is unchecked, as are the density, the permittivity and the bonds.", "properties": {}}, "caveats": ["The potential feels no long-range field, and it sets where the ions near the interface end up, and so the interface's dipole. Melting eight pairs again in r²SCAN moved their mean barriers by up to 0.7 eV, and the standard errors leave that out.", "A stack has a gap if r²SCAN gives it over 0.3 eV at its one k-point. The others are averaged in, and the mean is unsound if they are the majority.", "By our own rule, a cell is partly crystallised if its cations' strongest Bragg peak is over half a perfect crystal's. Glassy ones have 0.15 to 0.4 of it, and some lie between.", "The hybrid's gaps of these glasses can miss those of real films by about 2 eV either way. Silica's is 9.9 eV against a measured 8.9 (Afanas'ev and Stesmans, 2000)."], "why_null": "On silicon, melts by this potential put the conduction edges of Al₂O₃, AlN and ZrO₂ 0.9 to 1.7 eV below those from internal photoemission, so such melts' barriers are left null where the cations are mostly Al or mostly Zr.", "against_photoemission": "This very pair wasn't compared. In the check's ZrO₂ on Si, the insulator's conduction edge over the channel's valence edge is 0.57 eV below the median of 3 series of measurements (whose values span 1.0 eV), and the barrier for holes is 0.30 eV above the median of 3 series of measurements (whose values span 0.6 eV). This design may miss by another amount.", "this_stack": {"electron_barrier_ev": null, "hole_barrier_ev": null, "r2scan_gap_at_one_k_point_ev": 1.269}, "mean_of_all_stacks": {"electron_barrier_ev": null, "hole_barrier_ev": null, "percent_with_a_gap": 90.0}, "partly_crystallised": false, "strongest_bragg_peak_of_the_cations": 0.269, "mean_atom_of_the_channel_faces": {"bonds_to_insulator_anions": 2.062, "bonds_to_insulator_cations": 0.0, "bonds_along_the_face": 0.0, "share_with_under_four_bonds": 0.0}, "largest_force_left_ev_angstrom": 0.1, "quench_ps": 13.8, "structure_from_learned_potential": {"lattice_angstrom": [[10.88, 0.0, 0.0], [0.0, 10.88, 0.0], [0.0, 0.0, 30.545]], "sites_fractional": [["Si", 0.0334, 0.0078, 0.4494], ["Si", 0.219, 0.2404, 0.4497], ["Si", 0.9685, 0.4944, 0.4434], ["Si", 0.2733, 0.7633, 0.4442], ["Si", 0.4799, 0.9762, 0.4495], ["Si", 0.7839, 0.2676, 0.4497], ["Si", 0.5431, 0.5324, 0.4448], ["Si", 0.745, 0.7361, 0.4344], ["Si", 0.1194, 0.3799, 0.4029], ["Si", 0.3733, 0.1305, 0.4074], ["Si", 0.1303, 0.8713, 0.4007], ["Si", 0.3835, 0.6219, 0.4017], ["Si", 0.6328, 0.3699, 0.4045], ["Si", 0.8832, 0.1191, 0.4055], ["Si", 0.6222, 0.8815, 0.4003], ["Si", 0.8704, 0.6173, 0.3916], ["Si", 0.9999, 0.2494, 0.3577], ["Si", 0.2537, 0.0039, 0.3579], ["Si", 0.0022, 0.7512, 0.3553], ["Si", 0.2513, 0.4991, 0.3581], ["Si", 0.4993, 0.2498, 0.3598], ["Si", 0.753, 0.0036, 0.3579], ["Si", 0.5005, 0.752, 0.3559], ["Si", 0.743, 0.4903, 0.3533], ["Si", 0.125, 0.125, 0.3117], ["Si", 0.375, 0.375, 0.3117], ["Si", 0.125, 0.625, 0.3117], ["Si", 0.375, 0.875, 0.3117], ["Si", 0.625, 0.125, 0.3117], ["Si", 0.875, 0.375, 0.3117], ["Si", 0.625, 0.625, 0.3117], ["Si", 0.875, 0.875, 0.3117], ["Si", 0.0, 0.0, 0.2671], ["Si", 0.25, 0.25, 0.2671], ["Si", 0.0, 0.5, 0.2671], ["Si", 0.25, 0.75, 0.2671], ["Si", 0.5, 0.0, 0.2671], ["Si", 0.75, 0.25, 0.2671], ["Si", 0.5, 0.5, 0.2671], ["Si", 0.75, 0.75, 0.2671], ["Si", 0.125, 0.375, 0.2226], ["Si", 0.375, 0.125, 0.2226], ["Si", 0.125, 0.875, 0.2226], ["Si", 0.375, 0.625, 0.2226], ["Si", 0.625, 0.375, 0.2226], ["Si", 0.875, 0.125, 0.2226], ["Si", 0.625, 0.875, 0.2226], ["Si", 0.875, 0.625, 0.2226], ["Si", 0.0, 0.25, 0.1781], ["Si", 0.25, 0.0, 0.1781], ["Si", 0.0, 0.75, 0.1781], ["Si", 0.25, 0.5, 0.1781], ["Si", 0.5, 0.25, 0.1781], ["Si", 0.75, 0.0, 0.1781], ["Si", 0.5, 0.75, 0.1781], ["Si", 0.75, 0.5, 0.1781], ["Si", 0.125, 0.125, 0.1336], ["Si", 0.375, 0.375, 0.1336], ["Si", 0.125, 0.625, 0.1336], ["Si", 0.375, 0.875, 0.1336], ["Si", 0.625, 0.125, 0.1336], ["Si", 0.875, 0.375, 0.1336], ["Si", 0.625, 0.625, 0.1336], ["Si", 0.875, 0.875, 0.1336], ["Si", 0.9965, 0.0002, 0.088], ["Si", 0.2513, 0.2487, 0.0909], ["Si", 0.0006, 0.5001, 0.0887], ["Si", 0.2457, 0.7531, 0.0873], ["Si", 0.4996, 0.0012, 0.0882], ["Si", 0.7503, 0.2506, 0.0862], ["Si", 0.5035, 0.5012, 0.0886], ["Si", 0.7475, 0.754, 0.089], ["Si", 0.1278, 0.3709, 0.0468], ["Si", 0.3747, 0.1302, 0.0446], ["Si", 0.1218, 0.8803, 0.0412], ["Si", 0.3729, 0.6242, 0.045], ["Si", 0.6348, 0.3871, 0.0409], ["Si", 0.8677, 0.116, 0.0411], ["Si", 0.6317, 0.8869, 0.0434], ["Si", 0.8814, 0.6331, 0.0456], ["Si", 0.0185, 0.2306, 0.0029], ["Si", 0.228, 0.0294, 0.9991], ["Si", 0.9796, 0.7696, 0.9968], ["Si", 0.2739, 0.4716, 0.003], ["Si", 0.4858, 0.2759, 0.0024], ["Si", 0.7761, 0.9793, 0.9808], ["Si", 0.514, 0.7409, 0.0049], ["Si", 0.7458, 0.5426, 0.996], ["O", 0.0206, 0.2484, 0.7598], ["O", 0.5902, 0.8857, 0.784], ["O", 0.2944, 0.971, 0.9563], ["Zr", 0.923, 0.08, 0.728], ["Zr", 0.8568, 0.7591, 0.734], ["Zr", 0.6457, 0.6858, 0.9196], ["Zr", 0.7353, 0.2242, 0.8194], ["O", 0.4329, 0.6277, 0.5525], ["O", 0.6952, 0.6354, 0.815], ["O", 0.7344, 0.2762, 0.6023], ["O", 0.9935, 0.5862, 0.484], ["Zr", 0.418, 0.9172, 0.9123], ["O", 0.236, 0.7418, 0.7909], ["P", 0.3966, 0.1676, 0.6445], ["O", 0.4934, 0.4802, 0.4928], ["O", 0.8346, 0.0738, 0.9408], ["O", 0.8835, 0.5375, 0.8521], ["Zr", 0.0475, 0.1848, 0.6327], ["Zr", 0.458, 0.7221, 0.653], ["O", 0.6436, 0.074, 0.68], ["O", 0.8909, 0.5885, 0.7723], ["O", 0.4357, 0.6391, 0.8162], ["O", 0.6043, 0.5894, 0.6452], ["O", 0.3658, 0.6658, 0.7035], ["O", 0.8321, 0.9288, 0.7024], ["Zr", 0.7206, 0.8693, 0.8349], ["O", 0.2978, 0.7625, 0.6197], ["O", 0.6793, 0.4138, 0.6957], ["O", 0.4216, 0.4362, 0.7804], ["O", 0.3761, 0.3699, 0.9842], ["O", 0.9551, 0.1131, 0.5733], ["O", 0.1072, 0.2902, 0.8869], ["Zr", 0.1197, 0.8186, 0.6422], ["O", 0.5252, 0.0055, 0.4997], ["P", 0.7093, 0.5405, 0.6767], ["Zr", 0.4799, 0.9594, 0.5613], ["O", 0.1224, 0.1304, 0.9832], ["O", 0.1095, 0.9971, 0.6185], ["O", 0.2761, 0.2342, 0.6321], ["O", 0.1936, 0.5253, 0.5715], ["O", 0.5122, 0.1548, 0.7622], ["O", 0.307, 0.9015, 0.5483], ["Zr", 0.6919, 0.9173, 0.6416], ["Zr", 0.2004, 0.7078, 0.7277], ["O", 0.7152, 0.0491, 0.8495], ["Zr", 0.5379, 0.9986, 0.7321], ["O", 0.7537, 0.2579, 0.8921], ["O", 0.0213, 0.9381, 0.4986], ["O", 0.2061, 0.3571, 0.805], ["Zr", 0.6416, 0.123, 0.915], ["O", 0.3818, 0.0728, 0.6826], ["P", 0.8087, 0.5487, 0.8098], ["O", 0.2113, 0.5162, 0.9576], ["O", 0.0753, 0.3271, 0.5873], ["O", 0.7219, 0.6378, 0.712], ["O", 0.6234, 0.639, 0.9896], ["O", 0.0214, 0.7548, 0.7101], ["O", 0.6329, 0.5186, 0.5575], ["O", 0.48, 0.0694, 0.8902], ["O", 0.072, 0.9902, 0.7684], ["Zr", 0.1331, 0.9949, 0.552], ["O", 0.5516, 0.8265, 0.6007], ["O", 0.6495, 0.957, 0.9494], ["O", 0.5793, 0.5467, 0.8913], ["Zr", 0.4244, 0.8184, 0.8108], ["O", 0.8652, 0.8591, 0.9808], ["O", 0.5573, 0.8495, 0.685], ["O", 0.6809, 0.0202, 0.5836], ["Zr", 0.1313, 0.93, 0.8309], ["O", 0.5549, 0.2935, 0.8327], ["Zr", 0.692, 0.2468, 0.6633], ["Zr", 0.393, 0.2592, 0.7948], ["Zr", 0.2553, 0.6983, 0.5552], ["Zr", 0.552, 0.4868, 0.8306], ["O", 0.7911, 0.5688, 0.9453], ["O", 0.1752, 0.5294, 0.748], ["O", 0.9612, 0.2983, 0.9598], ["O", 0.8009, 0.7784, 0.6326], ["O", 0.2504, 0.1107, 0.8043], ["O", 0.2117, 0.8795, 0.6938], ["Zr", 0.784, 0.1543, 0.5586], ["Zr", 0.2158, 0.433, 0.9005], ["O", 0.0359, 0.7969, 0.8557], ["O", 0.1281, 0.1223, 0.4632], ["O", 0.9283, 0.5871, 0.5725], ["O", 0.115, 0.632, 0.6509], ["O", 0.285, 0.242, 0.7336], ["O", 0.5583, 0.2165, 0.9617], ["Zr", 0.2482, 0.3275, 0.5586], ["O", 0.3072, 0.8882, 0.8581], ["O", 0.2502, 0.322, 0.4933], ["O", 0.7879, 0.7604, 0.5428], ["O", 0.6453, 0.6383, 0.4575], ["O", 0.8796, 0.3809, 0.4601], ["O", 0.7501, 0.2071, 0.4971], ["O", 0.5497, 0.8173, 0.8684], ["O", 0.795, 0.7642, 0.8869], ["Zr", 0.0427, 0.5003, 0.6153], ["O", 0.8229, 0.527, 0.6465], ["O", 0.8527, 0.7983, 0.4632], ["O", 0.3729, 0.9301, 0.7567], ["O", 0.8477, 0.8496, 0.7897], ["O", 0.0873, 0.793, 0.5685], ["O", 0.2217, 0.147, 0.5522], ["O", 0.0266, 0.7082, 0.9512], ["Zr", 0.9494, 0.7404, 0.5165], ["O", 0.43, 0.3981, 0.5641], ["Zr", 0.2349, 0.0519, 0.7334], ["Zr", 0.1395, 0.3514, 0.7279], ["Zr", 0.9649, 0.6701, 0.8916], ["O", 0.3756, 0.869, 0.4556], ["O", 0.4998, 0.2591, 0.6539], ["Zr", 0.2692, 0.5417, 0.8097], ["O", 0.8781, 0.1742, 0.6684], ["O", 0.0536, 0.0626, 0.8643], ["O", 0.7374, 0.4236, 0.8033], ["O", 0.4371, 0.0902, 0.6039], ["O", 0.9134, 0.2444, 0.8371], ["O", 0.1429, 0.5631, 0.8641], ["O", 0.7829, 0.1468, 0.7617], ["O", 0.4814, 0.7695, 0.9523], ["P", 0.4999, 0.5049, 0.5432], ["Zr", 0.0933, 0.218, 0.8224], ["O", 0.0968, 0.1182, 0.6938], ["Zr", 0.9296, 0.2018, 0.9051], ["Zr", 0.7583, 0.6414, 0.5892], ["O", 0.0615, 0.3679, 0.6684], ["O", 0.3631, 0.4429, 0.8631], ["O", 0.2204, 0.712, 0.4907]]}, "structure_after_r2scan": {"lattice_angstrom": [[10.88, 0.0, 0.0], [0.0, 10.88, 0.0], [0.0, 0.0, 30.545]], "sites_fractional": [["Si", 0.0353, 0.0089, 0.4478], ["Si", 0.2196, 0.2394, 0.4488], ["Si", 0.9683, 0.4935, 0.4433], ["Si", 0.2781, 0.7636, 0.4413], ["Si", 0.4816, 0.9758, 0.4488], ["Si", 0.7849, 0.2686, 0.4493], ["Si", 0.5445, 0.5327, 0.4436], ["Si", 0.743, 0.7354, 0.4342], ["Si", 0.1188, 0.3797, 0.4031], ["Si", 0.3746, 0.1303, 0.4076], ["Si", 0.131, 0.8713, 0.3999], ["Si", 0.3859, 0.6206, 0.4003], ["Si", 0.6337, 0.3695, 0.4045], ["Si", 0.8837, 0.1203, 0.4054], ["Si", 0.6229, 0.8821, 0.4003], ["Si", 0.8705, 0.6174, 0.3921], ["Si", 0.0002, 0.2498, 0.3572], ["Si", 0.2547, 0.0044, 0.3574], ["Si", 0.0017, 0.7506, 0.355], ["Si", 0.2508, 0.4982, 0.3575], ["Si", 0.4997, 0.2499, 0.3593], ["Si", 0.7536, 0.0039, 0.3576], ["Si", 0.5021, 0.7528, 0.3553], ["Si", 0.7438, 0.4908, 0.3533], ["Si", 0.125, 0.125, 0.3117], ["Si", 0.375, 0.375, 0.3117], ["Si", 0.125, 0.625, 0.3117], ["Si", 0.375, 0.875, 0.3117], ["Si", 0.625, 0.125, 0.3117], ["Si", 0.875, 0.375, 0.3117], ["Si", 0.625, 0.625, 0.3117], ["Si", 0.875, 0.875, 0.3117], ["Si", 0.0, 0.0, 0.2671], ["Si", 0.25, 0.25, 0.2671], ["Si", 0.0, 0.5, 0.2671], ["Si", 0.25, 0.75, 0.2671], ["Si", 0.5, 0.0, 0.2671], ["Si", 0.75, 0.25, 0.2671], ["Si", 0.5, 0.5, 0.2671], ["Si", 0.75, 0.75, 0.2671], ["Si", 0.125, 0.375, 0.2226], ["Si", 0.375, 0.125, 0.2226], ["Si", 0.125, 0.875, 0.2226], ["Si", 0.375, 0.625, 0.2226], ["Si", 0.625, 0.375, 0.2226], ["Si", 0.875, 0.125, 0.2226], ["Si", 0.625, 0.875, 0.2226], ["Si", 0.875, 0.625, 0.2226], ["Si", 0.0, 0.25, 0.1781], ["Si", 0.25, 0.0, 0.1781], ["Si", 0.0, 0.75, 0.1781], ["Si", 0.25, 0.5, 0.1781], ["Si", 0.5, 0.25, 0.1781], ["Si", 0.75, 0.0, 0.1781], ["Si", 0.5, 0.75, 0.1781], ["Si", 0.75, 0.5, 0.1781], ["Si", 0.125, 0.125, 0.1336], ["Si", 0.375, 0.375, 0.1336], ["Si", 0.125, 0.625, 0.1336], ["Si", 0.375, 0.875, 0.1336], ["Si", 0.625, 0.125, 0.1336], ["Si", 0.875, 0.375, 0.1336], ["Si", 0.625, 0.625, 0.1336], ["Si", 0.875, 0.875, 0.1336], ["Si", 0.9944, 0.0022, 0.0882], ["Si", 0.2502, 0.2496, 0.0903], ["Si", 0.9999, 0.5001, 0.0889], ["Si", 0.2447, 0.7528, 0.0881], ["Si", 0.5001, 0.0005, 0.0885], ["Si", 0.7506, 0.2506, 0.0863], ["Si", 0.5015, 0.5024, 0.0884], ["Si", 0.7445, 0.7546, 0.0898], ["Si", 0.1253, 0.3727, 0.0457], ["Si", 0.3752, 0.1281, 0.0447], ["Si", 0.1206, 0.8799, 0.0428], ["Si", 0.3663, 0.6231, 0.0446], ["Si", 0.6331, 0.3861, 0.0412], ["Si", 0.8671, 0.1184, 0.0401], ["Si", 0.6312, 0.8867, 0.0429], ["Si", 0.8767, 0.6326, 0.0469], ["Si", 0.018, 0.2315, 0.0023], ["Si", 0.2252, 0.0281, 0.001], ["Si", 0.9765, 0.7695, 0.0001], ["Si", 0.2709, 0.4698, 0.0013], ["Si", 0.4851, 0.2742, 0.0031], ["Si", 0.7733, 0.9783, 0.9846], ["Si", 0.5074, 0.7425, 0.0069], ["Si", 0.7383, 0.5461, 0.9977], ["O", 0.0109, 0.2374, 0.7578], ["O", 0.5757, 0.8647, 0.7838], ["O", 0.2824, 0.9653, 0.957], ["Zr", 0.9175, 0.0725, 0.7262], ["Zr", 0.8431, 0.7477, 0.7393], ["Zr", 0.617, 0.6759, 0.9196], ["Zr", 0.726, 0.2076, 0.8182], ["O", 0.4411, 0.6239, 0.5529], ["O", 0.6817, 0.6221, 0.8227], ["O", 0.7336, 0.2679, 0.6005], ["O", 0.997, 0.5852, 0.4843], ["Zr", 0.3949, 0.9076, 0.911], ["O", 0.2297, 0.7225, 0.7872], ["P", 0.3951, 0.1548, 0.6446], ["O", 0.4934, 0.4795, 0.4916], ["O", 0.8319, 0.0697, 0.9417], ["O", 0.8725, 0.5297, 0.859], ["Zr", 0.0516, 0.1814, 0.6311], ["Zr", 0.4673, 0.7086, 0.6511], ["O", 0.6415, 0.0609, 0.6802], ["O", 0.8747, 0.5775, 0.7787], ["O", 0.4229, 0.62, 0.8189], ["O", 0.6108, 0.5746, 0.6442], ["O", 0.3625, 0.6629, 0.6985], ["O", 0.83, 0.9153, 0.7039], ["Zr", 0.6988, 0.8594, 0.8364], ["O", 0.3085, 0.76, 0.6162], ["O", 0.6816, 0.3973, 0.6943], ["O", 0.4209, 0.419, 0.7795], ["O", 0.3765, 0.3687, 0.9856], ["O", 0.962, 0.1139, 0.5711], ["O", 0.1001, 0.273, 0.8819], ["Zr", 0.1431, 0.8219, 0.6344], ["O", 0.5313, 0.0027, 0.499], ["P", 0.7132, 0.5256, 0.677], ["Zr", 0.4872, 0.9545, 0.5603], ["O", 0.1231, 0.1309, 0.9844], ["O", 0.1233, 0.0004, 0.6139], ["O", 0.2756, 0.2228, 0.6326], ["O", 0.2035, 0.5287, 0.5742], ["O", 0.5076, 0.1337, 0.7642], ["O", 0.313, 0.8985, 0.5459], ["Zr", 0.6966, 0.9069, 0.642], ["Zr", 0.1871, 0.6885, 0.7228], ["O", 0.6967, 0.0382, 0.8493], ["Zr", 0.5311, 0.9831, 0.7314], ["O", 0.7482, 0.2464, 0.8907], ["O", 0.023, 0.9362, 0.4967], ["O", 0.1964, 0.3368, 0.7995], ["Zr", 0.6327, 0.115, 0.9161], ["O", 0.3787, 0.056, 0.6814], ["P", 0.7969, 0.5373, 0.8166], ["O", 0.212, 0.5056, 0.954], ["O", 0.0845, 0.3257, 0.5857], ["O", 0.7186, 0.6192, 0.7135], ["O", 0.6134, 0.6378, 0.9901], ["O", 0.0096, 0.7292, 0.7275], ["O", 0.6398, 0.5122, 0.5552], ["O", 0.4681, 0.0564, 0.8925], ["O", 0.0591, 0.9895, 0.7695], ["Zr", 0.1426, 0.9991, 0.5469], ["O", 0.5552, 0.8228, 0.6007], ["O", 0.646, 0.96, 0.9529], ["O", 0.5529, 0.5298, 0.8953], ["Zr", 0.4054, 0.7985, 0.8091], ["O", 0.8676, 0.8596, 0.9806], ["O", 0.564, 0.8332, 0.6848], ["O", 0.6893, 0.0127, 0.5837], ["Zr", 0.1065, 0.8999, 0.8311], ["O", 0.5481, 0.2742, 0.8333], ["Zr", 0.6901, 0.2325, 0.6613], ["Zr", 0.3861, 0.2433, 0.7954], ["Zr", 0.2645, 0.6954, 0.5506], ["Zr", 0.5389, 0.4667, 0.8337], ["O", 0.7803, 0.5718, 0.9458], ["O", 0.1786, 0.5096, 0.7427], ["O", 0.9639, 0.2941, 0.9574], ["O", 0.8001, 0.7641, 0.6339], ["O", 0.2484, 0.0963, 0.8024], ["O", 0.1864, 0.871, 0.6943], ["Zr", 0.788, 0.148, 0.5568], ["Zr", 0.2113, 0.4134, 0.898], ["O", 0.016, 0.7752, 0.8618], ["O", 0.131, 0.1203, 0.4654], ["O", 0.9367, 0.5757, 0.574], ["O", 0.1084, 0.644, 0.654], ["O", 0.2862, 0.2231, 0.7321], ["O", 0.5544, 0.2177, 0.961], ["Zr", 0.2545, 0.3254, 0.5566], ["O", 0.2875, 0.8724, 0.8557], ["O", 0.2506, 0.3246, 0.4919], ["O", 0.7963, 0.7529, 0.5456], ["O", 0.6444, 0.6386, 0.4584], ["O", 0.8792, 0.3817, 0.4616], ["O", 0.7496, 0.2058, 0.4965], ["O", 0.5275, 0.803, 0.8689], ["O", 0.7681, 0.7651, 0.8914], ["Zr", 0.0538, 0.4985, 0.6158], ["O", 0.829, 0.5162, 0.6481], ["O", 0.8472, 0.7983, 0.4649], ["O", 0.3644, 0.9134, 0.7537], ["O", 0.8349, 0.841, 0.7951], ["O", 0.0958, 0.7921, 0.5648], ["O", 0.2396, 0.1456, 0.5493], ["O", 0.0222, 0.6963, 0.9563], ["Zr", 0.9521, 0.7416, 0.5147], ["O", 0.4358, 0.3948, 0.5631], ["Zr", 0.2284, 0.037, 0.734], ["Zr", 0.1392, 0.3299, 0.7265], ["Zr", 0.9252, 0.6678, 0.9022], ["O", 0.3773, 0.8687, 0.4561], ["O", 0.4971, 0.2465, 0.6554], ["Zr", 0.2615, 0.5211, 0.8058], ["O", 0.8771, 0.1613, 0.6652], ["O", 0.0481, 0.0407, 0.8635], ["O", 0.729, 0.411, 0.8099], ["O", 0.4394, 0.0817, 0.6036], ["O", 0.9049, 0.2141, 0.8348], ["O", 0.152, 0.54, 0.859], ["O", 0.7751, 0.1385, 0.7588], ["O", 0.4694, 0.7702, 0.954], ["P", 0.5063, 0.5009, 0.5418], ["Zr", 0.0847, 0.1937, 0.8195], ["O", 0.0956, 0.1146, 0.6927], ["Zr", 0.9228, 0.1912, 0.9045], ["Zr", 0.7664, 0.6282, 0.5899], ["O", 0.0636, 0.3616, 0.6662], ["O", 0.3562, 0.403, 0.8591], ["O", 0.2282, 0.7041, 0.4875]]}, "definitions": "The barrier for holes is the channel's valence edge less the insulator's, and that for electrons is the insulator's conduction edge less the channel's. By our own rule, the glass's valence edge passes over one filled level for every 20 anions, which in oxides usually puts it 0.2 to 0.7 eV under the highest, and with nitrogen can put it further. Its conduction edge passes over up to as many empty levels that are spread over fewer than ten atoms.", "run_times": ["r²SCAN and HSE06 on the channel's crystal in our DFT code (8 atoms): 26 s on 16 vCPUs (Intel Xeon).", "melt, quench and vibrations of the glass with PET-MAD, 6 runs (107 atoms): 3,050 to 3,135 s each on 4 vCPUs (AMD EPYC).", "r²SCAN relaxation of the glass in our DFT code, 6 runs (107 atoms): 244 to 1,217 s each on 16 vCPUs (AMD EPYC, Intel Xeon).", "levels of the glass in our DFT code, once with HSE06 and twice with dielectric-dependent PBE0, 6 runs (107 atoms): 232 to 484 s each on 16 vCPUs (AMD EPYC, Intel Xeon).", "melt and quench of the insulator on the channel with PET-MAD, 10 runs (217 atoms): 578 to 1,418 s each on 16 vCPUs (AMD EPYC, Intel Xeon).", "r²SCAN relaxation of the stack in our DFT code, 10 runs (217 atoms): 130 to 360 s each on 16 vCPUs (AMD EPYC, Intel Xeon)."]}